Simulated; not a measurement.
{"formula": "PdCu2Zn", "space_group": "P4/mmm", "property": "plasma frequency and Fermi velocity", "method": {"name": "r²SCAN", "program": "The DFT code and BoltzTraP2 26.3.1", "known_error": "In our tests on 28 metals, its plasma frequencies missed the measured ones by 13% in the median and were mostly too high, most of all in the magnets Fe and FeSn, at 1.7 and 2.6 times the measured."}, "notes": ["BoltzTraP2 interpolated the bands from 360 irreducible k-points. The sums over the Fermi surface are at 300 K, without spin–orbit coupling. The plasma frequency is Drude's, unscreened. All electrons are taken to have one mean free path λ, which isn't calculated. Correlations that make electrons heavier are left out."], "values": {"plasma_frequency_eV": 6.44, "rms_fermi_velocity_1e5_m_per_s": 10.1, "resistivity_times_mean_free_path_1e-16_ohm_m2": 12.6, "lowest_plasma_frequency_eV": 4.97, "highest_plasma_frequency_eV": 7.06, "resistivity_times_mean_free_path_along_best_axis_1e-16_ohm_m2": 10.8, "resistivity_times_mean_free_path_along_worst_axis_1e-16_ohm_m2": 19.2}, "structure": {"cell": {"a": 3.665, "c": 3.802}, "sites": [["Pd", "1a", 0, 0, 0], ["Cu", "2e", 0, 0.5, 0.5], ["Zn", "1c", 0.5, 0.5, 0]], "relaxed_in": "r²SCAN", "starting_structure": "a calculated one from the Alexandria database"}, "ground_state": {"method": "r²SCAN", "program": "dft", "energy_above_hull_meV_per_atom": 24, "magnetic_order": "none"}, "notes_on_the_results": {"notes": ["The plasma frequency is 7.06 eV in the ab plane and 4.97 along c, with a root mean square of 6.44. On their own k-mesh, these sums have 0.20 states per eV and atom at the Fermi level.", "The resistivity times λ is 10.8 × 10⁻¹⁶ Ω m² in the ab plane and 19.2 along c, with a harmonic mean of 12.6."]}, "run_times": {"this_property": ["r²SCAN single point with band energies, 3 runs (4 atoms, 810 k-points): from 9 s (bands at 144 k-points) to 10 s (bands at 320 k-points) on 4 vCPUs (AMD EPYC), summing to 29 s.", "BoltzTraP2, band interpolation and Boltzmann transport, 2 runs (4 atoms, 3 bands): 6 s (144 irreducible k-points) and 7 s (360 irreducible k-points) on 4 vCPUs (AMD EPYC).", "Together these used 2.8 vCPU-minutes."]}}